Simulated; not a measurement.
{"material": "amorphous Sn₃₉Zn₃₆Ga₂₅ oxide", "family": "amorphous oxide semiconductors", "design": {"base": "Zn", "second": "Sn", "second_percent": 39, "third": "Ga", "third_percent": 25, "fourth": null, "fourth_percent": 0}, "nominal_atomic_percent": {"Ga": 9.94, "O": 60.24, "Sn": 15.51, "Zn": 14.31}, "method": "One cell of this glass, which learned potentials quenched from the melt and DFT then relaxed. One cell's values scatter about the glass's. Springs kept the hot anions from pairing. So fast a quench leaves more disorder than a real glass has, and the composition may really crystallise or unmix. VASP then calculated the cells in r²SCAN+rVV10 at one k-point, without spin. A cell counts as relaxed if no force is over 0.15 eV/Å. A learned potential proposes how the ions follow a strain or a field, and directions in which it slides are pinned. That can leave one cell's modulus a fifth too high. The moduli are Voigt's averages, an upper bound. Neighbours are counted within 1.32 times the cation's usual distance to its three nearest anions, and their means are over the cations. The mean bond length averages each kind of bond's median. The formation energy is from the elements' crystals and molecules, whose runs had their own cutoff and k-meshes, with no correction. The electrons' responses are plain r²SCAN's. ε∞ is from our DFT code, by perturbation theory on a 3×3×3 mesh, with the cells as VASP had relaxed them. The ions' part of κ is VASP's, with Born charges from a finite field at one k-point. The spectrum is VASP's, of independent electrons on a 3×3×3 mesh, with the empty bands raised by HSE06's shift. Tauc's line is fitted where α is 30,000 to 200,000 per cm, and no gap is given where it ends well below the cells' lowest transitions. The index is at 633 nm, from our DFT code's ε∞, with that spectrum's dispersion.", "check_against_measurements": {"summary": "Against measurements on dense films and bulk glasses of oxides and oxynitrides, this method's mean error, and its root-mean-square error in a change, were: density 1% low and 5% (45 cases); Young's modulus 18% low and 21% (29 cases); index 1% high and 3% (34 cases); dielectric constant κ 3% low and 37% (76 cases); Tauc gap 13% low and 23% (31 cases, and 1 with no value). Over amorphous materials of all sorts, they were 1% high and 2% for 50 bond lengths, and 1% high and 13% for 53 coordination numbers. No formation energy or thermal conductivity was compared. Those cases had ε∞ from VASP's finite field at one k-point, so the index and κ with our DFT code's ε∞ haven't been compared with measurements.", "properties": {"density": {"bar": "met", "least_change_taken_as_resolved": "12%"}, "Young's modulus": {"bar": "missed, with an error in a change of 21% (23% among films), against a bar of 11% and 64% for predicting no change", "least_change_taken_as_resolved": "26%"}, "refractive index": {"bar": "missed, with an error in a change of 4.1% among films, against a bar of 3.5% and 19% for predicting no change", "least_change_taken_as_resolved": "7%"}, "dielectric constant κ": {"bar": "missed, with an error in a change of 37% (45% among films), against a bar of 15% and 90% for predicting no change", "least_change_taken_as_resolved": "57%"}, "mean bond length": {"bar": "missed, with an error in a change of 2.7% among films, against a bar of 2% and 22% for predicting no change", "least_change_taken_as_resolved": "4%"}, "mean coordination number": {"bar": "missed, with an error in a change of 13% (15% among films), against a bar of 10% and 69% for predicting no change", "least_change_taken_as_resolved": "17%"}}}, "atoms_in_the_cell": {"Ga": 10, "O": 59, "Sn": 15, "Zn": 14}, "density_g_per_cm3": 6.029, "youngs_modulus_gpa": 126.6, "mean_coordination": 5.051, "mean_bond_length_angstrom": 2.023, "formation_energy_ev_per_atom": -1.763, "static_dielectric_constant": 12.728, "refractive_index": 2.068, "bulk_modulus_gpa": 115.875, "shear_modulus_gpa": 48.031, "electronic_dielectric_constant": 4.091, "hse06_gap_between_levels_at_gamma_ev": 2.573, "failures": [], "structure_from_the_learned_potential": {"cubic_cell_side_angstrom": 10.625, "positions_angstrom": {"Ga": [[4.943, 7.966, 9.283], [5.275, 6.283, 1.334], [7.761, 3.468, 8.62], [2.892, 7.249, 3.01], [1.383, 3.325, 1.026], [1.464, 5.368, 7.13], [9.623, 0.254, 5.878], [2.613, 0.95, 10.418], [9.649, 5.33, 2.242], [1.782, 8.804, 9.605]], "O": [[5.782, 2.239, 1.574], [3.336, 0.653, 1.505], [3.304, 8.683, 5.796], [0.393, 9.65, 2.164], [6.531, 6.137, 2.723], [3.47, 6.535, 1.389], [6.501, 10.019, 1.146], [9.232, 6.65, 3.542], [7.766, 0.245, 5.291], [9.523, 3.949, 9.084], [1.209, 10.41, 10.386], [5.124, 3.771, 3.488], [10.243, 1.763, 4.929], [7.924, 2.678, 6.925], [6.894, 10.55, 8.383], [3.16, 5.154, 6.658], [3.992, 6.436, 9.134], [5.683, 5.737, 6.097], [1.249, 4.984, 8.926], [9.004, 6.642, 0.812], [1.495, 2.42, 10.003], [5.396, 0.828, 3.763], [4.962, 2.912, 6.111], [9.03, 9.572, 7.219], [8.766, 5.323, 5.978], [3.629, 8.997, 2.885], [0.64, 6.808, 6.373], [4.196, 1.167, 9.557], [2.707, 0.715, 4.221], [7.699, 3.011, 4.121], [9.208, 1.467, 10.214], [0.014, 9.499, 5.05], [1.135, 9.006, 7.947], [8.578, 3.918, 1.683], [3.879, 6.298, 4.183], [0.585, 1.908, 1.908], [0.431, 3.839, 6.55], [7.876, 7.795, 5.869], [1.148, 7.254, 3.528], [10.258, 4.255, 3.819], [3.63, 9.051, 10.067], [6.786, 5.026, 8.486], [6.027, 7.948, 7.785], [3.252, 3.276, 1.212], [4.97, 0.253, 6.556], [10.126, 1.186, 7.625], [0.994, 7.28, 10.268], [6.758, 2.423, 9.736], [6.053, 7.571, 0.192], [2.166, 1.923, 7.199], [8.609, 0.909, 2.161], [5.833, 8.836, 4.885], [9.111, 9.476, 10.438], [2.745, 3.294, 4.152], [0.452, 4.917, 0.995], [9.01, 6.819, 8.537], [8.192, 8.834, 2.823], [4.177, 3.55, 8.745], [5.804, 4.668, 0.703]], "Sn": [[6.785, 4.008, 2.475], [4.127, 1.832, 7.591], [8.783, 0.159, 8.794], [9.175, 3.465, 5.53], [10.145, 8.432, 3.437], [0.531, 2.803, 8.309], [4.968, 3.039, 10.48], [10.152, 5.822, 9.891], [4.152, 4.514, 5.06], [10.199, 0.375, 0.939], [3.986, 2.152, 2.887], [7.789, 8.367, 0.85], [7.47, 6.305, 7.145], [6.849, 9.509, 6.629], [4.236, 10.089, 4.754]], "Zn": [[2.545, 6.1, 10.314], [10.473, 5.916, 4.885], [4.586, 9.692, 1.171], [6.552, 1.974, 5.441], [4.806, 5.173, 7.932], [10.133, 8.02, 7.61], [2.071, 10.312, 2.711], [4.639, 7.323, 5.715], [1.498, 8.639, 6.081], [7.273, 1.23, 0.63], [1.602, 2.17, 5.256], [9.549, 2.48, 2.938], [7.247, 7.318, 4.08], [7.209, 10.61, 3.252]]}}, "structure_relaxed_by_dft": {"cubic_cell_side_angstrom": 10.611, "positions_angstrom": {"Ga": [[4.927, 7.974, 9.262], [5.257, 6.277, 1.322], [7.75, 3.463, 8.605], [2.882, 7.231, 3.002], [1.388, 3.32, 1.044], [1.47, 5.366, 7.126], [9.618, 0.257, 5.875], [2.614, 0.937, 10.406], [9.638, 5.326, 2.244], [1.768, 8.796, 9.594]], "O": [[5.777, 2.228, 1.575], [3.323, 0.655, 1.519], [3.308, 8.664, 5.794], [0.382, 9.619, 2.159], [6.529, 6.135, 2.705], [3.444, 6.512, 1.372], [6.485, 9.999, 1.158], [9.203, 6.633, 3.552], [7.759, 0.246, 5.274], [9.514, 3.945, 9.074], [1.19, 10.4, 10.38], [5.132, 3.761, 3.487], [10.235, 1.766, 4.92], [7.914, 2.67, 6.907], [6.879, 10.554, 8.354], [3.169, 5.159, 6.641], [3.966, 6.447, 9.096], [5.699, 5.719, 6.077], [1.259, 4.965, 8.926], [8.984, 6.633, 0.812], [1.5, 2.419, 10.002], [5.39, 0.835, 3.769], [4.954, 2.902, 6.097], [9.017, 9.561, 7.216], [8.777, 5.315, 5.991], [3.612, 8.987, 2.888], [0.643, 6.814, 6.377], [4.201, 1.156, 9.542], [2.698, 0.712, 4.233], [7.697, 3.021, 4.11], [9.201, 1.473, 10.203], [0.017, 9.489, 5.04], [1.125, 9.031, 7.93], [8.572, 3.902, 1.666], [3.897, 6.29, 4.165], [0.59, 1.893, 1.925], [0.444, 3.832, 6.541], [7.881, 7.791, 5.859], [1.132, 7.223, 3.52], [10.263, 4.254, 3.811], [3.617, 9.064, 10.057], [6.774, 5.027, 8.486], [6.019, 7.943, 7.762], [3.262, 3.277, 1.213], [4.96, 0.24, 6.55], [10.117, 1.191, 7.621], [0.977, 7.264, 10.236], [6.744, 2.409, 9.715], [6.042, 7.561, 0.174], [2.169, 1.909, 7.197], [8.597, 0.898, 2.164], [5.83, 8.824, 4.864], [9.085, 9.465, 10.422], [2.743, 3.302, 4.139], [0.454, 4.914, 0.997], [8.987, 6.81, 8.531], [8.177, 8.819, 2.821], [4.17, 3.546, 8.729], [5.797, 4.66, 0.687]], "Sn": [[6.779, 4.004, 2.454], [4.13, 1.821, 7.581], [8.767, 0.167, 8.784], [9.172, 3.462, 5.519], [10.118, 8.414, 3.442], [0.544, 2.797, 8.304], [4.958, 3.029, 10.465], [10.128, 5.808, 9.879], [4.158, 4.51, 5.048], [10.18, 0.374, 0.947], [3.984, 2.15, 2.887], [7.773, 8.348, 0.853], [7.466, 6.295, 7.132], [6.845, 9.498, 6.609], [4.228, 10.076, 4.752]], "Zn": [[2.528, 6.06, 10.281], [10.486, 5.914, 4.878], [4.567, 9.677, 1.186], [6.544, 1.969, 5.418], [4.801, 5.173, 7.923], [10.123, 8.011, 7.611], [2.043, 10.307, 2.721], [4.64, 7.305, 5.722], [1.502, 8.639, 6.075], [7.257, 1.222, 0.633], [1.598, 2.173, 5.247], [9.528, 2.474, 2.935], [7.223, 7.311, 4.078], [7.186, 10.59, 3.247]]}}, "run_times": ["melt and quench on the learned potential PET-MAD-S 1.6 (101 atoms): 9,873 s on 4 vCPUs (AMD EPYC).", "r²SCAN response to a field in our DFT code, 4 runs (98 to 103 atoms): 28 to 30 s each on one H100."]}